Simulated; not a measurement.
{"formula": "CuInTeO6", "space_group": "P4_2nm", "property": "effective masses", "method": {"name": "r²SCAN without spin–orbit coupling or phonons, as the bare bands' conductivity masses, averaged over each edge's carriers at 300 K", "program": "The DFT code and BoltzTraP2 26.3.1"}, "notes": ["A carrier's mass is the harmonic mean over directions.", "The distance to the next band is the least at one k-point, among the states within 0.1 eV of the edge.", "The masses are averaged over magnetic domains.", "The moments are held in their order, which a real crystal may have lost at 300 K. Another order, even of nearly the same energy, can halve or double a heavy mass.", "The remaining notes are on the crystal's structure and ground state.", "r²SCAN can choose the wrong magnetic order, or give one to a crystal that really has none."], "caution": "Some of these results are doubtful; see the notes after them.", "values": {"electron_mass_mₑ": 5.0, "electron_masses_by_direction_mₑ": {"in the ab plane": 3.6, "along c": 21}, "electron_density_of_states_mass_mₑ": 7.5, "effective_density_of_conduction_states_at_300_K_per_cm3": 5.2e+20, "distance_to_the_next_conduction_band_of_its_spin_eV": 0.0, "hole_mass_mₑ": 2.0, "hole_masses_by_direction_mₑ": {"in the ab plane": 1.9, "along c": 2.3}, "hole_density_of_states_mass_mₑ": 1.8, "effective_density_of_valence_states_at_300_K_per_cm3": 6.3e+19, "distance_to_the_next_valence_band_of_its_spin_eV": 0.21}, "structure": {"cell": {"a": 4.68, "c": 9.326}, "sites": [["Cu", "2a", 0, 0, 0], ["In", "2a", 0, 0, 0.3312], ["Te", "2a", 0, 0, 0.6653], ["O", "4c", 0.1809, 0.1809, 0.8282], ["O", "4c", 0.1983, 0.1983, 0.5132], ["O", "4c", 0.2072, 0.2072, 0.1583]], "relaxed_in": "r²SCAN", "starting_structure": "a calculated one from the Alexandria database"}, "ground_state": {"method": "r²SCAN", "program": "dft", "energy_above_hull_meV_per_atom": 61, "magnetic_order": "antiferromagnetic"}, "notes_on_the_results": {"notes": ["The gap of these bands, 0.71 eV, is well under HSE06's, 1.98, but HSE06 can overstate the gaps of such compounds, so either may be the nearer.", "The magnetic cell is twice as large as the crystal's primitive cell. That folds the bands, so the next band can be the same one, brought from another wavevector.", "The remaining notes are on the crystal's structure and ground state.", "Without a U, the gap in r²SCAN of a compound with moments on an open d shell can be several times too narrow."], "on_the_method": {"known_error": "We have no test on magnets or on bands as narrow as its electrons', whose masses depend strongly on the functional, and whose real carriers often hop as small polarons."}}, "run_times": {"this_property": ["r²SCAN single point with band energies, 9 runs (36 atoms, 90 k-points, spin-polarised): from 36 s (bands at 1 k-point) to 4.3 min (bands at 278 k-points) on 16 vCPUs (AMD EPYC), summing to 24 min.", "BoltzTraP2, band interpolation and Boltzmann transport (36 atoms, 20 bands, 574 irreducible k-points): 26 s on 4 vCPUs (Intel Xeon).", "Together these used 6.4 vCPU-hours."]}}